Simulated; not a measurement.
{"formula": "Ca2LaCuSe4", "space_group": "Cmcm", "property": "orbital make-up of the electronic states", "method": {"name": "r²SCAN+rVV10, with Löwdin's projections of the states", "program": "our DFT code", "known_error": "In our tests on 61 crystals, our DFT code and VASP agreed within 0.05 eV on a centre and 1 point on a share nine times in ten, but another choice of orbitals often changes a share by 10 to 60% of itself, and typically moves a centre by 0.1 eV, or by 0.3 for an early metal's d and 0.7 for a metal's p."}, "notes": ["Our DFT code projects the states on free atoms' orbitals, made orthogonal by Löwdin's method, and our own script averages over energy, so counts and shares are approximate.", "A shell's centre is the mean energy of the middle 80% of its filled states, over all its element's atoms, and its marks are the means around their 10% and 90% points. Its count includes its share of the bonds, so a formally empty shell has one too.", "Energies are from the valence-band top, and states are counted down to −12 eV, or −17 for La 5d and Se 4p. A shell may have gaps between its marks, so its centre is a mean and needn't be a level. Weight in a distant band can pull a mark far out, and the centre too.", "The shares of the highest filled and the lowest empty state are means over any states that are degenerate with them. Those within 0.3 eV can differ, since a flatter band nearby can outweigh that state.", "The rest of the states lies in shells that aren't named, such as most elements' outer s, or in no orbital, as between the atoms. Most metals' empty p shells aren't projected on, so their neighbours' counts and shares take in part of that weight.", "The empty d shell of Ca is projected on for the shares, and not for the counts.", "The d shells of Ca and La are wide enough to take in part of the neighbours' states, so their weight in the filled states can be too high.", "The f shell of La is empty in the free atom, so its count is mixed in from other states, and its weight in the filled states depends much on the projection.", "r²SCAN puts the empty f levels of La too low, so their share of the lowest empty states can be too high.", "These states are calculated without spin–orbit coupling, which would split Se 4p.", "The remaining notes are on the crystal's structure and ground state.", "r²SCAN+rVV10 puts Cu's and Ag's filled d levels too high, so such a compound's gap is typically 0.6 to 1.1 eV too narrow, and can close."], "values": {"filled_shells": {"La 5d": {"electrons_per_atom": 1.8, "centre_eV": null, "lower_mark_eV": null, "upper_mark_eV": -1.2}, "La 4f": {"electrons_per_atom": 0.2, "centre_eV": -1.76, "lower_mark_eV": -3.7, "upper_mark_eV": -0.5}, "Cu 3d": {"electrons_per_atom": 9.8, "centre_eV": -1.92, "lower_mark_eV": -3.4, "upper_mark_eV": -0.8}, "Se 4p": {"electrons_per_atom": 5.1, "centre_eV": -2.54, "lower_mark_eV": -4.2, "upper_mark_eV": -0.9}}, "shares_within_0.3_eV_of_the_valence_band_top_percent": {"Se 4p": 63, "Cu 3d": 29, "Ca 3d": 2, "La 4f": 2, "La 5d": 1, "the rest": 2}, "shares_within_0.3_eV_of_the_conduction_band_bottom_percent": {"La 5d": 50, "Ca 3d": 18, "Se 4p": 10, "Cu 3d": 6, "La 4f": 5, "the rest": 10}, "shares_of_the_highest_filled_state_percent": {"Se 4p": 72, "Cu 3d": 23, "La 5d": 3, "the rest": 2}, "shares_of_the_lowest_empty_state_percent": {"La 5d": 53, "Ca 3d": 20, "Cu 3d": 7, "Se 4p": 7, "La 4f": 1, "the rest": 12}}, "structure": {"cell": {"a": 4.103, "b": 13.42, "c": 14.256}, "sites": [["Ca", "8f", 0, 0.3685, 0.0605], ["La", "4c", 0, 0.1148, 0.25], ["Cu", "4c", 0, 0.8475, 0.25], ["Se", "4a", 0, 0, 0], ["Se", "4c", 0, 0.4493, 0.25], ["Se", "8f", 0, 0.2771, 0.625]], "relaxed_in": "r²SCAN+rVV10", "starting_structure": "a calculated one from the Alexandria database"}, "ground_state": {"method": "r²SCAN+rVV10", "program": "our DFT code", "energy_above_hull_meV_per_atom": 37, "magnetic_order": "none"}, "notes_on_the_results": {"notes": ["Part of La 5d lies far down, among the s bands, which pull its lower mark down to −10.9 eV, and can pull its centre too, which comes out at −3.44 eV, so neither is given as a value."]}, "run_times": {"this_property": ["Our DFT code, r²SCAN+rVV10 single point with density of states, 2 runs (16 atoms, 147 k-points, 784-point k-mesh for the density of states): 61 to 65 s each on 16 vCPUs (AMD EPYC).", "Of these, the runs added for the analysis of the shells (methods run: r²SCAN+rVV10) used 16 vCPU-minutes.", "Of these, the runs added for the analysis of the band edges (methods run: r²SCAN+rVV10) used 17 vCPU-minutes.", "A calculation may also rest on runs that weren't added for it."]}}